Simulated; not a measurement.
{"formula": "PuNiP", "space_group": "P6_3/mmc", "property": "relaxed structure and formation energy", "method": {"name": "r²SCAN", "program": "dft", "known_error": "On compounds of Pa to Cm in our tests, with or without rVV10, it missed over 50 measured formation enthalpies by 0.07 to 0.08 eV per atom and 147 volumes by 2.2% on average."}, "notes": ["A learned potential took the relaxation's first steps, and DFT finished it. No distortion of lower symmetry was looked for, except any that an order of spins or orbitals brings, so the crystal may be unstable against one.", "The values with spin–orbit coupling rest on a further run, with no atom moved and the spins started along c. All the others leave it out. With Pa to Cm we haven't tested the coupling's effect on the formation energy against measurement, and it can differ much between functionals and between programs.", "The hull is built from a list of measured and predicted phases of these elements, in the same method. Most of those were relaxed by a learned potential and then loosely by DFT, which in a few left the potential's cell as it was.", "In our tests the cohesive energies of 22 transition metals missed by 0.4 eV per atom on average, and a compound carries its elements' errors in proportion.", "In our tests the cohesive energies of Th to Cm missed by up to 1 eV per atom.", "The density takes Pu's mass number as 244.", "The states at the Fermi level are averaged over about 0.1 eV.", "A partly filled 5f shell has several states in r²SCAN, and a calculation can end in one that is up to 0.1 eV per atom above the lowest, with another gap and another ranking of the magnetic orders. In our tests, r²SCAN's volumes for metals with moments on plutonium ran from 6% too small to 10% too large.", "The moments on plutonium are the spins alone, without the orbital moment, which opposes the spin and is usually as large or larger. The real moments on plutonium, and their order, may be quite different, and in many such metals they vanish. With five 5f electrons plutonium's real moment is about 1 μB at most, and with six it is zero, so a larger spin here doesn't mean a larger real moment.", "Plutonium has no stable isotope, so this crystal is radioactive.", "DFT can miss strong correlation in the 5f bands of plutonium, so the real states at the Fermi level may be quite different.", "r²SCAN can give a metal moments that are too large, or that the real one lacks, and can choose the wrong order."], "caution": "Some of these results are doubtful; see the notes after them.", "values": {"formation_energy_eV_per_atom": -1.134, "energy_above_hull_meV_per_atom": 0, "cohesive_energy_eV_per_atom": 4.89, "band_gap_eV": 0.0, "states_at_fermi_level_per_eV_per_atom": 0.54, "unenhanced_sommerfeld_coefficient_mJ_per_K2_per_mol_of_atoms": 1.28, "density_g_per_cm3": 10.65, "volume_Å3_per_atom": 17.35, "magnetic_order": "ferromagnetic", "kind_of_order_is_decided_in_this_method": true, "net_moment_μB_per_formula_unit": 5.03, "formation_energy_with_spin_orbit_eV_per_atom": -1.129, "band_gap_with_spin_orbit_eV": 0.0, "states_at_fermi_level_with_spin_orbit_per_eV_per_atom": 1.59, "dimensions_of_bonding": 3, "is_polar": false, "nearest_neighbours_Å": {"Ni–P": 2.26, "Pu–Ni": 2.99}, "neighbours": {"Pu": "6 Ni at 2.99 Å and 6 P at 2.99 Å [PuP₆ octahedron, angles 82 to 98°]", "Ni": "3 P at 2.26 Å and 6 Pu at 2.99 Å [NiP₃ trigonal plane]", "P": "3 Ni at 2.26 Å and 6 Pu at 2.99 Å"}, "shortest_distances_of_other_pairs_Å": {"Pu–Pu": 3.91, "Ni–Ni": 3.92}, "lowest_mixture_of_other_formulas": [{"formula": "PuP", "space_group": "Fm-3m", "share_of_atoms": 0.518, "formation_energy_eV_per_atom": -1.485, "structure_is_from": "the Materials Project"}, {"formula": "PuNi4P2", "space_group": "P4_2/mnm", "share_of_atoms": 0.259, "formation_energy_eV_per_atom": -0.766, "structure_is_by_analogy": true}, {"formula": "PuNi5", "space_group": "P6/mmm", "share_of_atoms": 0.222, "formation_energy_eV_per_atom": -0.219}], "energy_above_that_mixture_meV_per_atom": -117}, "structure": {"cell": {"a": 3.921, "c": 7.815}, "sites": [["Pu", "2a", 0, 0, 0], ["Ni", "2c", "1/3", "2/3", 0.25], ["P", "2d", "1/3", "2/3", 0.75]], "relaxed_in": "r²SCAN", "before_relaxation": {"source": "a calculated one from the Open Quantum Materials Database", "space_group": "P6_3/mmc", "cell": {"a": 3.905, "c": 7.748}, "sites": [["Pu", "2a", 0, 0, 0], ["Ni", "2c", "1/3", "2/3", 0.25], ["P", "2d", "1/3", "2/3", 0.75]]}}, "notes_on_the_results": {"notes": ["Through its 6 P, Pu shares faces with 2 Pu, edges with 6 Pu and 6 Ni, and corners with 12 Pu (Pu–P–Pu 136°) and 6 Ni. Through its 3 P, Ni shares edges with 6 Pu, and corners with 6 Pu and 6 Ni (Ni–P–Ni 120°).", "The formation energy is relative to distorted δ-Pu (not its usual form, antiferromagnetic in r²SCAN, unlike the real metal), ferromagnetic fcc Ni and black P (measured enthalpies usually start from red P or else from white P, which lies higher).", "Learned potentials relaxed some other structures of this formula and put them higher, and DFT didn't calculate them, so one may still be lower.", "The relaxed crystal is itself among the listed phases, one from OQMD.", "Spin–orbit coupling's change in the states at the Fermi level is so large that it may come from a sharp peak in the density of states, and is then unreliable."]}, "run_times": {"relaxation_and_ground_state": ["The learned potential PET-OMat, first guess at the structure, which DFT may not use (6 atoms): 13 s on 4 vCPUs (Intel Xeon).", "r²SCAN single point, 8 runs (spin-polarised): from 19 s (6 atoms, 108 k-points) to 1.7 min (6 atoms, 1,183 k-points) on 4 vCPUs (Intel Xeon), summing to 8.3 min.", "r²SCAN single point, 7 runs (spin-polarised): from 22 s (24 atoms, 180 k-points, light settings) to 2.3 min (24 atoms, 336 k-points) on 16 vCPUs, summing to 6.5 min.", "r²SCAN relaxation, 3 runs (spin-polarised): from 59 s (6 atoms, 500 k-points, 8 steps) to 6.6 min (24 atoms, 96 k-points, 6 steps) on 16 vCPUs, summing to 9.0 min.", "r²SCAN single point with band energies (6 atoms, 1,344 k-points, bands at 189 k-points, spin-polarised): 27 s on 16 vCPUs (Intel Xeon).", "r²SCAN single point with density of states (6 atoms, 256 k-points, 2,048-point k-mesh for the density of states, spin-polarised): 58 s on 4 vCPUs (Intel Xeon).", "r²SCAN+SOC single point with density of states (6 atoms, 256 k-points, 2,048-point k-mesh for the density of states): 84 s on 16 vCPUs (Intel Xeon).", "Together these used 5.2 vCPU-hours."]}}